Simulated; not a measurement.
{"material": "amorphous SiO₂/largely crystalline HfO₂ with an oxide layer of 50% Ge and 50% In", "family": "dipole layers between amorphous silica and largely crystalline hafnia", "design": {"dopant": "In", "codopant": "Ge", "share": 50}, "added_cations_1e14_per_cm2": {"Ge": 3.63, "In": 3.63}, "method": "Learned potentials made this structure. NEP89 quenched the two films, and PET-MAD relaxed them, and then, with every mass set to 25 u, melted the middle of the stack at 5000 K, held it at 3200 K for 4.5 ps, cooled it to 1400 K in 9 ps and then to 100 K, and relaxed it. r²SCAN at 500 eV (PAW, Γ point, dipole correction) then relaxed it for up to 12 steps, towards 0.12 eV/Å. Atoms tagged 0 stayed where the potentials put them, and those tagged 2 moved as one body. The undoped stacks' and crystalline oxides' values were calculated beforehand in the DFT code, with the same PAW files. A threshold shift is the vacuum step of a blank, which is the same stack with a layer of HfO₂, less this stack's.", "check_against_measurements": "This method missed its check: for six elements, differences between mean shifts were 0.32 V off, where 0.25 was allowed and predicting no change gives 0.44. That supports a large change's direction, and not its size. The other quantities are unchecked. No measured shift was compared for Ge. No measured shift was compared for In.", "limits": "There is no silicon channel, gate metal or fixed charge, and the layer was put at the interface by hand. The potentials have no explicit long-range electrostatics. PET-MAD's energies favour large dipoles more than r²SCAN's do, so it probably exaggerates differences between layers. The slab's free faces can set its gap. The melt's height is fixed by an assumed volume for each oxide, which the added thickness mostly repeats.", "note": "This is one small glass. Its step scatters from glass to glass by 0.6 to 1.2 V, depending on the layer, so only the mean of many is a prediction. A state's shares are as the DFT code divides it among the atoms, and another division would give other shares.", "zero_of_the_shifts": "The blank only adds HfO₂ to HfO₂, which should shift nothing, yet its vacuum step lies 0.26 ± 0.05 V from that of the stack with no layer, for an unknown cause. So the zero of these shifts is unsure by about that much, and those from the blank were mostly more negative than the measured ones. This layer's mean shift is negative from the blank and positive from the stack with no layer, so the calculation doesn't show which way it moves a threshold.", "threshold_shift_of_all_cells_V": {"mean": -0.031, "standard_error": 0.067, "cells": 126, "mean_from_the_stack_with_no_layer": 0.234}, "r2SCAN": {"vacuum_step_hafnia_less_silica_eV": -1.371, "slab_gap_eV": 3.33, "highest_filled_state_shares": {"O": 0.95, "Si": 0.01, "Hf": 0.02, "In": 0.01, "Ge": 0.01}, "lowest_empty_state_shares": {"O": 0.57, "Si": 0.05, "Hf": 0.03, "In": 0.26, "Ge": 0.09}, "threshold_shift_V": -0.406, "largest_force_left_eV_per_angstrom": 0.113, "dopants": {"Ge": {"effective_coordination_number": 3.93, "oxygen_bond_angstrom": 1.746, "share_of_its_oxygens_on_Si": 0.44, "share_of_its_oxygens_on_Hf": 0.44}, "In": {"effective_coordination_number": 4.94, "oxygen_bond_angstrom": 2.131, "share_of_its_oxygens_on_Si": 0.47, "share_of_its_oxygens_on_Hf": 0.58}}, "Si_O_Si_bridges": 38, "oxygens_on_one_Si": 20, "O_O_bonds": 0}, "structure_from_the_learned_potentials": {"cell_angstrom": [10.5, 10.5, 30.0], "elements": "O O Si O Si Si Si O O O O Si O O O O O O O Si O Si O Si O Si Si O O Si O Si O O O O O Si O O Si O Si Si O O Si O O O O Si Si O O O Si O Si O O O O O O O O Si O Si Si O O O O O Hf O O Hf Hf Hf O O Hf O O O O O Hf O O Hf Hf Hf Hf O O O O O Hf O Hf O O O Hf O O O O O O O Hf Hf Hf Hf Hf O Hf Hf O O O O O O Hf O O Hf O O O Hf O O Hf O O O In In Ge O O Ge O Ge O In Ge O O O O O O O In O O O", "tags": "1010111001001001011010101001001001000011101110100000010011100111011000101121211111112112222112121211112112212112222211111121211111112111122111111111111111111111111111", "positions_angstrom": [[3.456, 1.456, 10.303], [4.858, 1.587, 7.895], [5.109, 7.022, 9.755], [4.294, 5.002, 6.973], [0.088, 4.404, 12.144], [3.279, 0.564, 11.646], [7.64, 8.147, 16.349], [9.667, 4.363, 6.377], [8.791, 8.791, 8.521], [3.882, 4.249, 12.411], [9.619, 6.216, 8.041], [8.195, 3.984, 6.998], [4.526, 6.35, 11.09], [8.882, 0.385, 5.426], [7.023, 5.058, 6.642], [10.153, 3.99, 10.619], [2.601, 3.229, 6.162], [1.685, 0.114, 11.685], [8.041, 2.461, 10.975], [2.325, 1.642, 6.262], [6.54, 2.216, 17.101], [7.65, 1.052, 6.272], [8.04, 7.855, 17.935], [9.894, 7.629, 8.777], [6.084, 8.872, 13.012], [5.708, 5.776, 7.23], [1.197, 8.036, 6.501], [8.189, 4.827, 17.841], [0.794, 8.129, 8.099], [0.125, 5.529, 6.947], [6.057, 8.241, 10.314], [8.999, 10.402, 8.526], [2.305, 1.253, 7.865], [6.214, 5.447, 13.016], [0.942, 1.291, 5.52], [7.701, 0.554, 7.824], [5.988, 5.991, 8.818], [3.509, 1.893, 8.772], [6.98, 0.057, 11.25], [8.618, 7.022, 12.546], [4.634, 5.634, 12.541], [0.524, 9.231, 5.649], [5.863, 9.355, 11.498], [1.097, 7.405, 16.546], [0.554, 5.955, 12.236], [8.339, 3.732, 8.595], [3.399, 6.293, 15.184], [3.242, 3.494, 8.782], [4.696, 9.592, 7.338], [5.389, 7.23, 6.568], [7.774, 2.646, 6.219], [4.857, 0.524, 6.637], [4.173, 8.086, 7.246], [7.726, 5.054, 10.676], [3.883, 7.493, 8.74], [3.593, 0.827, 5.653], [8.587, 3.781, 10.165], [7.248, 6.567, 16.034], [10.124, 7.285, 11.951], [1.544, 5.079, 7.607], [6.196, 0.616, 5.739], [9.395, 0.781, 12.524], [4.315, 9.841, 11.367], [10.072, 7.461, 10.359], [0.556, 6.672, 5.88], [9.296, 0.385, 10.018], [4.05, 6.583, 13.736], [10.387, 0.167, 6.006], [2.803, 8.039, 6.385], [2.924, 4.26, 7.377], [8.35, 0.886, 11.213], [10.269, 0.291, 7.616], [5.637, 0.413, 18.917], [8.448, 1.142, 21.782], [6.034, 4.472, 22.75], [3.052, 0.988, 20.105], [1.76, 6.218, 23.727], [4.949, 6.2, 21.304], [2.399, 2.268, 15.609], [1.614, 6.44, 19.814], [8.847, 5.178, 16.058], [4.906, 9.55, 17.759], [4.785, 3.389, 15.42], [8.454, 7.734, 21.768], [9.445, 0.969, 23.505], [5.018, 2.742, 21.065], [0.555, 0.746, 20.037], [6.033, 0.971, 22.757], [8.231, 2.719, 23.851], [3.089, 7.97, 23.688], [6.922, 6.224, 22.132], [0.733, 8.986, 16.714], [2.617, 4.853, 15.244], [1.76, 9.715, 23.73], [4.025, 7.951, 21.869], [6.923, 2.72, 22.132], [1.922, 2.637, 19.621], [8.229, 6.214, 23.847], [7.364, 6.196, 19.955], [8.765, 8.815, 15.474], [5.327, 4.496, 18.308], [10.105, 5.997, 19.838], [9.446, 4.47, 23.492], [1.633, 3.807, 17.757], [5.654, 2.37, 18.847], [3.085, 0.968, 23.678], [0.008, 2.712, 22.788], [6.339, 9.108, 16.253], [6.923, 9.722, 22.135], [8.41, 4.456, 21.736], [2.477, 6.231, 21.882], [8.228, 9.716, 23.858], [0.007, 6.217, 22.791], [0.007, 9.715, 22.8], [6.032, 7.971, 22.759], [0.72, 4.465, 24.565], [3.902, 4.507, 21.798], [4.019, 0.948, 21.868], [9.663, 10.391, 16.351], [8.846, 4.458, 19.728], [3.702, 4.123, 16.954], [7.48, 2.701, 19.965], [9.445, 7.97, 23.501], [8.898, 7.944, 19.771], [3.087, 4.471, 23.677], [5.31, 7.784, 18.53], [2.514, 2.748, 21.822], [2.53, 9.731, 21.878], [7.999, 9.695, 20.36], [10.222, 3.658, 15.648], [6.304, 6.209, 18.051], [4.991, 9.704, 21.337], [0.719, 0.97, 24.574], [9.115, 1.07, 19.787], [8.765, 1.287, 15.432], [7.655, 3.872, 15.021], [2.954, 7.947, 20.098], [1.759, 2.717, 23.725], [0.718, 7.964, 24.572], [10.202, 3.012, 19.557], [1.942, 9.746, 19.825], [0.706, 0.199, 14.523], [2.592, 4.57, 20.035], [0.688, 1.218, 17.166], [2.228, 0.044, 16.107], [5.637, 10.221, 14.438], [0.974, 2.817, 16.49], [6.47, 1.547, 14.134], [0.347, 8.404, 19.814], [6.406, 2.686, 15.439], [0.837, 3.264, 12.984], [7.758, 5.533, 12.336], [10.314, 6.505, 16.094], [9.27, 2.53, 14.007], [0.45, 10.292, 12.862], [2.916, 9.797, 18.064], [4.199, 10.258, 15.872], [3.681, 2.556, 18.316], [9.076, 4.411, 12.958], [0.152, 8.59, 12.702], [3.635, 1.23, 13.059], [2.318, 7.479, 15.447], [3.026, 3.1, 13.796], [4.417, 6.075, 16.466], [1.721, 6.712, 17.879], [8.853, 0.139, 18.108]]}, "structure_after_r2SCAN": {"cell_angstrom": [10.5, 10.5, 30.0], "elements": "O O Si O Si Si Si O O O O Si O O O O O O O Si O Si O Si O Si Si O O Si O Si O O O O O Si O O Si O Si Si O O Si O O O O Si Si O O O Si O Si O O O O O O O O Si O Si Si O O O O O Hf O O Hf Hf Hf O O Hf O O O O O Hf O O Hf Hf Hf Hf O O O O O Hf O Hf O O O Hf O O O O O O O Hf Hf Hf Hf Hf O Hf Hf O O O O O O Hf O O Hf O O O Hf O O Hf O O O In In Ge O O Ge O Ge O In Ge O O O O O O O In O O O", "tags": "1010111001001001011010101001001001000011101110100000010011100111011000101121211111112112222112121211112112212112222211111121211111112111122111111111111111111111111111", "positions_angstrom": [[3.425, 1.436, 10.294], [4.858, 1.587, 7.895], [5.087, 6.998, 9.76], [4.294, 5.002, 6.973], [-0.027, 4.41, 12.195], [3.196, 0.536, 11.624], [7.445, 7.998, 16.328], [9.667, 4.363, 6.377], [8.791, 8.791, 8.521], [3.796, 4.227, 12.434], [9.619, 6.216, 8.041], [8.195, 3.984, 6.998], [4.481, 6.325, 11.09], [8.882, 0.385, 5.426], [7.023, 5.058, 6.642], [10.039, 4.025, 10.665], [2.601, 3.229, 6.162], [1.606, 0.048, 11.623], [7.966, 2.431, 10.96], [2.325, 1.642, 6.262], [6.305, 2.056, 17.061], [7.65, 1.052, 6.272], [7.854, 7.669, 17.895], [9.894, 7.629, 8.777], [6.027, 8.796, 12.989], [5.708, 5.776, 7.23], [1.197, 8.036, 6.501], [7.966, 4.676, 17.771], [0.794, 8.129, 8.099], [0.125, 5.529, 6.947], [6.014, 8.226, 10.309], [8.999, 10.402, 8.526], [2.305, 1.253, 7.865], [6.117, 5.482, 13.047], [0.942, 1.291, 5.52], [7.701, 0.554, 7.824], [5.988, 5.991, 8.818], [3.509, 1.893, 8.772], [6.932, 0.019, 11.234], [8.516, 7.027, 12.455], [4.539, 5.616, 12.553], [0.524, 9.231, 5.649], [5.81, 9.33, 11.495], [0.856, 7.292, 16.489], [0.465, 5.95, 12.29], [8.339, 3.732, 8.595], [3.215, 6.215, 15.178], [3.242, 3.494, 8.782], [4.696, 9.592, 7.338], [5.389, 7.23, 6.568], [7.774, 2.646, 6.219], [4.857, 0.524, 6.637], [4.173, 8.086, 7.246], [7.574, 4.993, 10.695], [3.883, 7.493, 8.74], [3.593, 0.827, 5.653], [8.496, 3.771, 10.176], [7.024, 6.435, 15.978], [10.052, 7.272, 11.945], [1.544, 5.079, 7.607], [6.196, 0.616, 5.739], [9.327, 0.764, 12.499], [4.263, 9.829, 11.386], [10.073, 7.444, 10.353], [0.556, 6.672, 5.88], [9.272, 0.38, 10.02], [3.911, 6.54, 13.754], [10.387, 0.167, 6.006], [2.803, 8.039, 6.385], [2.924, 4.26, 7.377], [8.289, 0.86, 11.192], [10.269, 0.291, 7.616], [5.397, 0.244, 18.896], [8.157, 0.934, 21.735], [5.754, 4.269, 22.696], [2.764, 0.801, 20.053], [1.479, 6.015, 23.673], [4.677, 5.998, 21.255], [2.232, 2.201, 15.614], [1.353, 6.247, 19.754], [8.622, 5.061, 15.998], [4.673, 9.358, 17.762], [4.606, 3.315, 15.395], [8.161, 7.542, 21.728], [9.164, 0.767, 23.45], [4.746, 2.538, 21.013], [0.251, 0.515, 19.982], [5.752, 0.769, 22.703], [7.95, 2.516, 23.797], [2.808, 7.767, 23.634], [6.642, 6.021, 22.078], [0.497, 8.875, 16.672], [2.436, 4.777, 15.21], [1.479, 9.513, 23.676], [3.749, 7.748, 21.816], [6.642, 2.518, 22.078], [1.654, 2.461, 19.57], [7.948, 6.011, 23.793], [7.111, 5.99, 19.909], [8.532, 8.713, 15.439], [5.087, 4.326, 18.273], [9.848, 5.778, 19.808], [9.166, 4.267, 23.438], [1.396, 3.7, 17.735], [5.396, 2.192, 18.798], [2.804, 0.765, 23.624], [-0.273, 2.509, 22.734], [6.128, 8.945, 16.281], [6.642, 9.519, 22.081], [8.134, 4.252, 21.681], [2.203, 6.029, 21.832], [7.947, 9.513, 23.803], [-0.274, 6.014, 22.737], [-0.274, 9.513, 22.746], [5.751, 7.769, 22.704], [0.439, 4.262, 24.51], [3.63, 4.309, 21.756], [3.739, 0.746, 21.814], [9.442, 10.288, 16.298], [8.579, 4.257, 19.668], [3.467, 3.984, 16.935], [7.219, 2.508, 19.914], [9.164, 7.767, 23.446], [8.652, 7.712, 19.748], [2.806, 4.269, 23.622], [5.124, 7.622, 18.564], [2.232, 2.559, 21.769], [2.256, 9.532, 21.828], [7.759, 9.489, 20.304], [10.02, 3.548, 15.636], [6.053, 6.043, 17.984], [4.716, 9.502, 21.279], [0.439, 0.767, 24.52], [8.828, 0.871, 19.739], [8.575, 1.173, 15.33], [7.456, 3.719, 14.966], [2.691, 7.748, 20.044], [1.478, 2.514, 23.671], [0.438, 7.761, 24.518], [9.955, 2.826, 19.514], [1.671, 9.55, 19.779], [0.586, 0.148, 14.496], [2.355, 4.382, 19.98], [0.479, 1.103, 17.145], [2.038, -0.066, 16.099], [5.486, 10.044, 14.473], [0.772, 2.698, 16.464], [6.227, 1.396, 14.113], [0.094, 8.18, 19.801], [6.2, 2.547, 15.402], [0.698, 3.235, 13.002], [7.649, 5.535, 12.332], [10.077, 6.407, 16.01], [9.121, 2.483, 13.969], [0.378, 10.274, 12.823], [2.684, 9.609, 18.034], [3.994, 10.078, 15.856], [3.431, 2.388, 18.262], [8.957, 4.438, 13.006], [0.052, 8.581, 12.701], [3.458, 1.203, 13.049], [2.11, 7.381, 15.424], [2.884, 3.059, 13.789], [4.205, 5.978, 16.48], [1.442, 6.57, 17.825], [8.574, 0.02, 18.018]]}, "run_times": ["melt and quench of 2 cells with the learned potential PET-MAD, 64 runs (166 atoms): 2,093 to 8,731 s each on 4 vCPUs (AMD EPYC, Intel Xeon).", "r²SCAN relaxation, 128 runs (166 atoms): 123 to 1,197 s each on 16 vCPUs (AMD EPYC, Intel Xeon).", "HSE06 single point, 4 runs (166 atoms): 577 to 977 s each on 16 vCPUs (AMD EPYC, Intel Xeon)."]}